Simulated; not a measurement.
{"formula": "K2AgCaBr5", "space_group": "Cmc2_1", "property": "spin–orbit splittings at the band edges", "method": {"name": "r²SCAN with spin–orbit coupling", "program": "dft", "known_error": "In our tests on 11 semiconductors with no atom heavier than tellurium, r²SCAN's split-off energies were typically 5% under the measured ones (in Carrier and Wei, arXiv:cond-mat/0403409), while its gaps are usually too narrow, and its spin splittings have had only one test against measurement (Sakano et al., arXiv:1205.3005)."}, "notes": ["The bands, and so the gap, were made self-consistent with spin–orbit coupling, with no atom moved.", "Coordinates of k are in the reciprocal axes of the conventional cell.", "The remaining notes are on the crystal's structure and ground state.", "r²SCAN+rVV10 puts Cu's and Ag's filled d levels too high, so such a compound's gap is typically 1 to 2 eV too narrow, and can close."], "caution": "The crystal's structure or ground state is in some doubt; see the notes after the results.", "structure": {"cell": {"a": 4.329, "b": 18.586, "c": 13.65}, "sites": [["K", "4a", 0, 0.1088, 0], ["K", "4a", 0, 0.1293, 0.375], ["Ag", "4a", 0, 0.4762, 0.2333], ["Ca", "4a", 0, 0.2068, 0.6727], ["Br", "4a", 0, 0.055, 0.6303], ["Br", "4a", 0, 0.2851, 0.0289], ["Br", "4a", 0, 0.3059, 0.3154], ["Br", "4a", 0, 0.3609, 0.6844], ["Br", "4a", 0, 0.4953, 0.9184]], "relaxed_in": "r²SCAN+rVV10", "starting_structure": "a calculated one from the Alexandria database"}, "values": {"r²SCAN_gap_without_the_coupling_eV": 3.32, "r²SCAN_gap_with_the_coupling_eV": 3.3, "valence_top_at": "near k = (0.01, 0.01, 0)", "conduction_bottom_at": "Γ", "valence_spin_splitting_meV": 6, "valence_spin_splitting_coefficient_α_eV_Å": 0.16, "conduction_spin_splitting_meV": 0, "conduction_spin_splitting_coefficient_α_eV_Å": "under 0.05"}, "ground_state": {"method": "r²SCAN+rVV10", "program": "dft", "energy_above_hull_meV_per_atom": 7, "magnetic_order": "none"}, "notes_on_the_results": {"notes": ["Without the coupling, the valence edge at Γ has three levels within 287 meV. With it, the second pair of levels there lies 253 meV lower than the first, and the third 287 meV lower. The closest fit to one threefold level has a split-off energy of under 1 meV. That doesn't count as a value, since unrelated levels can fit so small an energy by chance.", "Without the coupling, the conduction edge isn't a threefold level that lies clear of the other bands, so it gets no split-off energy.", "Spins at the valence edge: the band's two branches lie 6.3 meV apart. The edge lies 0.021 Å⁻¹ from Γ, where time reversal makes them meet, and 1.3 meV higher than the band there. Near Γ they part by 2αk, with a linear coefficient α of 0.16 eV Å along [1 0 0] and next to nothing across it. The spins keep mostly to one axis, along [0 1 0]. Their component along it makes up 100% of their squared length, with each direction of k weighted by its splitting squared. Rashba's pattern makes up 46% of the spins' squared length, with the same weights.", "Spins at the conduction edge: the band's two branches lie within 1 meV of each other. Near Γ they have no splitting that is linear in k, or one with a coefficient under 0.05 eV Å. The fit gives about 0.041, which is too small to be resolved here.", "The remaining notes are on the crystal's structure and ground state.", "The crystal's relaxation moved far from the starting structure."]}, "run_times": {"this_property": ["r²SCAN single point, 2 runs (18 atoms): 16 s (20 k-points) and 44 s (80 k-points) on 4 vCPUs (Intel Xeon).", "r²SCAN single point with band energies (18 atoms, 20 k-points, bands at 54 k-points): 25 s on 16 vCPUs (Intel Xeon).", "r²SCAN single point with band energies (18 atoms, 20 k-points, bands at 5 k-points): 20 s on 4 vCPUs (Intel Xeon).", "r²SCAN+SOC single point with band energies (18 atoms, 20 k-points, with a search for the band edges over many further k-points): 1.7 min on 16 vCPUs (AMD EPYC).", "Together these used 39 vCPU-minutes."]}}